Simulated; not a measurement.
{"formula": "Cu2BeGeS4", "space_group": "I-42m", "property": "quasiparticle band gap", "method": {"name": "G₀W₀ from r²SCAN with the DFT code's correction for the incomplete basis, without phonons or spin–orbit coupling, but for the values that name the coupling", "program": "The DFT code, with the basis correction from", "known_error": "In our tests on 40 compounds of Cu, G₀W₀ from r²SCAN with the basis correction and the self-energy's diagonal alone missed 26 measured band gaps by 0.3 eV on average (by 14% in the median) and by 0.8 at worst, and was too wide in 6 and too narrow in 20. It lay from 0.19 eV below to 0.78 eV above the 14 measured optical gaps, which excitons can lower, and differed from them by 7% in the median. Spin–orbit coupling was included in those tests."}, "notes": ["For the gap with spin–orbit coupling, each band edge is moved as the coupling moves it in r²SCAN.", "Excitons absorb light below this gap: by some tens of meV in a covalent semiconductor, by up to several tenths of an eV in an oxide, and by 1 to 4 eV where molecular ions or separate groups, such as NO₂⁻ or VO₄³⁻, hold them.", "Coordinates of k are in the reciprocal axes of the conventional cell."], "caution": "Some of these results are doubtful; see the notes after them.", "values": {"band_gap_eV": 1.66, "gap_type": "indirect, but nearly direct", "valence_top_at": "Γ", "conduction_bottom_at": "zone-boundary point k = (0.5, 0.5, 0)", "least_direct_gap_eV": 1.7, "least_direct_gap_at": "Γ", "numerical_error_eV": 0.25, "quasiparticle_weight_at_valence_top": 0.71, "quasiparticle_weight_at_conduction_bottom": 0.75, "gap_between_the_same_states_in_r²SCAN_eV": 0.69, "gap_between_the_same_states_with_bare_exchange_eV": null, "band_gap_with_spin_orbit_eV": 1.64, "least_direct_gap_with_spin_orbit_eV": 1.68}, "structure": {"cell": {"a": 5.072, "c": 10.663}, "sites": [["Cu", "4d", 0, 0.5, 0.25], ["Be", "2a", 0, 0, 0], ["Ge", "2b", 0, 0, 0.5], ["S", "8i", 0.2398, 0.2398, 0.1198]], "relaxed_in": "r²SCAN", "starting_structure": "a calculated one, made by putting other elements into a structure from the Materials Project or the Crystallography Open Database and relaxing it with the learned potential PET-OMat"}, "ground_state": {"method": "r²SCAN", "program": "dft", "energy_above_hull_meV_per_atom": 26, "band_gap_eV": 0.69, "magnetic_order": "none"}, "notes_on_the_results": {"notes": ["Other k-points, in another valley or along a flat band, lie so near an edge in energy that whether the gap is direct is too close to tell. Taken at face value, the conduction band is 0.04 eV higher at Γ than at the zone-boundary point k = (0.5, 0.5, 0).", "On 75 k-points, with the screening and the empty bands cut off at 100 eV, G₀W₀'s gap is an unconverged 1.28 eV between the final edge states. Extrapolating the mesh, from 32 and 75 points, changes that by +0.05 eV. The DFT code's own correction for the incomplete basis, taken from two further runs on that finer mesh, one without it and one with it and with the program's own choice of bands and screening cutoff, changes it by +0.33 eV. An edge lies between the mesh's points, where the correction is interpolated. The numerical error is about ±0.25 eV, mostly from the basis. The basis's share of that error isn't measured for this crystal, but is taken as 40% of the correction, and at least 0.25 eV.", "An edge lies at a k-point that only the coarser mesh has, so the gap with bare exchange isn't given.", "The compact d levels of Cu converge very slowly with the basis in GW, so where they form a band edge, the gap rests on the DFT code's correction for that basis, and may be off by a few tenths of an eV.", "Spin–orbit coupling changes r²SCAN's gap by under 0.02 eV.", "As is usual, this G₀W₀ takes only the self-energy's diagonal, and linearises the quasiparticle equation. The weights Z are from the runs without the basis correction.", "The DFT code gives the quasiparticle levels and their correction for the basis, and our own scripts extrapolate them in k-points and interpolate them onto a denser mesh of k-points."]}, "run_times": {"this_property": ["G₀W₀@r²SCAN quasiparticle energies with their ground state, 2 runs (8 atoms, 350 bands, 100 eV screening cutoff): 18 s (32 k-points) and 41 s (75 k-points) on 4 vCPUs (AMD EPYC).", "r²SCAN single point with band energies (8 atoms, 144 k-points, bands at 12 k-points): 10 s on 4 vCPUs (AMD EPYC).", "G₀W₀@r²SCAN quasiparticle energies without the basis correction, with their ground state (8 atoms, 75 k-points, 350 bands, 100 eV screening cutoff): 31 s on 4 vCPUs (Intel Xeon).", "G₀W₀@r²SCAN quasiparticle energies with the basis correction, with their ground state (8 atoms, 75 k-points, 226 bands, 100 eV screening cutoff): 32 s on 4 vCPUs (Intel Xeon).", "r²SCAN+SOC single point with band energies (8 atoms, 128 k-points, with a search for the band edges over many further k-points): 11 s on 16 vCPUs (AMD EPYC).", "Together these used 12 vCPU-minutes."]}}